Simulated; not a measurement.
{"formula": "MoI2", "space_group": "Cmce", "property": "relaxed structure and ground state", "method": {"name": "r²SCAN-L", "program": "VASP 6.6.1", "in_general": "The crystal is relaxed with density functional theory in VASP, a plane-wave PAW code, using r²SCAN-L, a meta-GGA functional that takes the density's Laplacian in place of the orbitals' kinetic energy, with spin. DFT starts from a learned potential's guess (PET-MAD or PET-OMat) where that lies near the starting structure, and from the starting structure too where the guess goes far. A few collinear magnetic orders are tried wherever a moment survives, and the relaxation keeps the starting symmetry unless such an order lowers it. All this is at 0 K, for perfectly ordered crystals, without zero-point energy, spin–orbit coupling, a Hubbard U or long-range dispersion forces. VASP gives the energies, forces and stresses, and our own optimiser moves the atoms and the cell, with the stress corrected for the finite cutoff. With moments it converges badly in VASP at these settings. In our tests on 16 small magnets a tenth of its runs failed, and only four crystals had a result after four or more hours on 16 CPUs. Four elements that it doesn't take here converged in it to energies that seem too low by over 0.1 eV per atom, and a compound could do the same.", "caveats": ["Spin–orbit coupling, which is left out, may narrow this gap. In our tests on 207 iodides, pooled over methods from PBE and r²SCAN to hybrids and G₀W₀, it took 0.2 eV off the gap in the median, and up to 0.5.", "In our tests this functional took one or more elements, which it isn't run on, to energies that seem too low by over 0.1 eV per atom. A compound could do the same."]}, "structure": {"cell": {"a": 16.577, "b": 12.804, "c": 12.8}, "sites": [["Mo", "8d", 0.1138, 0, 0], ["Mo", "8f", 0, 0.0674, 0.1311], ["Mo", "8f", 0, 0.1311, 0.9327], ["I", "8d", 0.2849, 0, 0], ["I", "8f", 0, 0.1579, 0.3422], ["I", "16g", 0.119, 0.0676, 0.7911], ["I", "16g", 0.1191, 0.2087, 0.0675]], "relaxed_in": "r²SCAN-L", "starting_structure": "a measured one from the Crystallography Open Database", "before_relaxation": {"space_group": "Cmce", "cell": {"a": 15.803, "b": 12.562, "c": 12.562}, "sites": [["Mo", "8d", 0.1193, 0, 0], ["Mo", "8f", 0, 0.0654, 0.1356], ["Mo", "8f", 0, 0.1357, 0.9347], ["I", "8d", 0.2968, 0, 0], ["I", "8f", 0, 0.1505, 0.3492], ["I", "16g", 0.1233, 0.0736, 0.7915], ["I", "16g", 0.1237, 0.2086, 0.0733]]}}, "values": {"volume_Å3_per_atom": 37.73, "density_g_per_cm3": 5.13, "formation_energy_eV_per_atom": -0.446, "band_gap_eV": 1.77, "least_direct_gap_eV": 1.77, "magnetic_order": "none"}, "measured": ["Measured at an unlisted temperature: a = 15.803 Å, b = 12.562 Å and c = 12.562 Å (Zhurnal Neorganicheskoi Khimii 26, 1964, 1981; COD 1529547). The relaxed volume is 8.9% larger. In the measured cell, the relaxed fractional coordinates put every atom within 0.19 Å of its measured place."], "notes_on_the_results": {"notes": ["Relaxed MoI₂: space group Cmce, 36 atoms in the primitive cell, 37.73 Å³ per atom, 5.13 g/cm³", "Neighbours: Mo1, Mo2 and Mo3 have 4 Mo at 2.67 Å and 5 I at 2.80 to 2.94 Å. I1 has 1 Mo at 2.84 Å. I2 has 2 Mo at 2.94 Å (136° apart). I3 and I4 have 3 Mo at 2.80 to 2.81 Å.", "The strongest bonds, judged by their lengths, form layers, and the shortest contact between those is I–I at 4.14 Å.", "DFT ends in this structure both from the starting structure and from a learned potential's guess.", "Formation energy: −0.446 eV per atom, from bcc Mo (space group Im-3m) and solid I₂ (space group Cmce).", "Magnetism: no moments survive from a start with parallel spins.", "Band gap (r²SCAN-L): 1.77 eV, direct, at a point near k = (0, 0.48, 0.39). The conduction bands are as low at the zone-boundary point k = (0.5, 0.5, 0.5), to within 0.01 eV. Spin–orbit coupling, which is left out, may narrow this gap. In our tests on 207 iodides, pooled over methods from PBE and r²SCAN to hybrids and G₀W₀, it took 0.2 eV off the gap in the median, and up to 0.5. Here k is in the reciprocal axes of the conventional cell."]}, "run_times": {"this_calculation": ["The learned potential PET-MAD, first guess at the structure, which DFT may not use (36 atoms): 13 s on 4 vCPUs (Intel Xeon).", "VASP, r²SCAN-L single point, 2 runs (36 atoms, 4 k-points, spin-polarised, light settings): 12 to 19 min each on 16 vCPUs (AMD EPYC).", "The learned potential PET-OMat, finite-difference Hessian to precondition DFT's relaxation, 3 runs (36 atoms): 10 to 12 s each on 4 vCPUs, summing to 32 s.", "VASP, r²SCAN-L relaxation, 2 runs (36 atoms, 4 k-points): 49 min (4 steps) and 50 min (5 steps) on 16 vCPUs (AMD EPYC).", "VASP, r²SCAN-L relaxation (36 atoms, 16 k-points, 3 steps): 40 min on 32 vCPUs (AMD EPYC).", "VASP, r²SCAN-L single point with band energies (36 atoms, 8 k-points, bands at 87 k-points): 2.2 h on 16 vCPUs (AMD EPYC).", "Together these used 92 vCPU-hours."]}}